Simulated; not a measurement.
{"material": "TiSi2", "structure_type": "C54", "space_group": "Fddd (70)", "method": "Plane-wave PAW DFT, on a perfect, fully ordered crystal. r²SCAN, PBEsol and RPBE each relaxed it at 0 K within its space group, and searched its primitive cell for a lower electronic or magnetic state. Each keeps its own lattice. The main method is r²SCAN, whose lattice and moments any further method takes, with no such search. Spin–orbit coupling is left out unless it's named. Each film or square line is a flawless single crystal at 295 K, with the bulk's bands, and with walls that are assumed to scatter every electron diffusely. Grain boundaries, liners, surface states and confinement are left out, so the narrowest widths only show that model's limit. It's solved in the relaxation-time approximation, in which each state takes the transport time of the nearest patch of the Fermi surface in the bulk's full Boltzmann solution for scattering by phonons. A mean is over 192 evenly spread orientations, as for long grains in series.", "lab_check": "This model passed its lab check on elemental metals' films. With diffuse faces the main method differed from 16 measured rises in resistivity of thin single-crystal films, of 6 elemental metals and nearly all from one laboratory, by 39% on average (12 too low), where our limit for passing is 50%, and gave about half of the one magnet's. It differed from 12 less certain values by a factor of 1.5 on average. An earlier study of this model missed a stricter limit on more films. Lines are unchecked. No compound has a firm check.", "conventional_cell_by_method": {"r²SCAN": {"a_A": 4.7789, "b_A": 8.228, "c_A": 8.5215}, "PBEsol": {"a_A": 4.7604, "b_A": 8.1788, "c_A": 8.5009}, "RPBE": {"a_A": 4.8357, "b_A": 8.3207, "c_A": 8.6121}}, "primitive_cell_in_r²SCAN": {"vectors_A": [[0.0, 4.114, 4.2607], [2.3894, 0.0, 4.2607], [2.3894, 4.114, 0.0]], "fractional_sites": [["Ti", 0.75, 0.75, 0.75], ["Ti", 0.5, 0.5, 0.5], ["Si", 0.0875, 0.4125, 0.0875], ["Si", 0.4125, 0.0875, 0.4125], ["Si", 0.1625, 0.8375, 0.1625], ["Si", 0.8375, 0.1625, 0.8375]]}, "largest_difference_from_a_fuller_solution_on_the_Cartesian_axes_at_5_to_20_nm_percent": {"r²SCAN": 1.9, "PBEsol": 2.2, "RPBE": 2.3}, "widths_nm": [2, 3, 4, 5, 7, 10, 15, 20, 30, 50], "mean_resistivity_uohm_cm": {"r²SCAN": {"bulk": 11.0, "film": [38.0, 30.0, 25.7, 23.0, 19.8, 17.2, 15.1, 14.0, 13.0, 12.1], "line": [71.7, 51.8, 41.8, 35.7, 28.6, 23.3, 19.1, 17.0, 14.9, 13.2]}, "PBEsol": {"bulk": 10.6, "film": [37.5, 29.6, 25.3, 22.6, 19.4, 16.8, 14.7, 13.7, 12.6, 11.8], "line": [71.4, 51.5, 41.5, 35.4, 28.3, 22.9, 18.7, 16.6, 14.5, 12.9]}, "RPBE": {"bulk": 12.2, "film": [40.0, 31.7, 27.3, 24.5, 21.1, 18.5, 16.4, 15.3, 14.2, 13.3], "line": [74.2, 53.9, 43.6, 37.4, 30.2, 24.7, 20.4, 18.2, 16.1, 14.5]}}, "least_and_most_of_the_orientations_tried_in_r²SCAN_uohm_cm": {"film": {"5 nm": [17.6, 28.5], "10 nm": [14.4, 20.4], "20 nm": [12.6, 15.8]}, "line": {"5 nm": [29.0, 43.4], "10 nm": [19.9, 27.3], "20 nm": [15.0, 19.1]}}, "by_top_face_in_r²SCAN_uohm_cm": {"(001), with the current along [110]": {"film": {"5 nm": 17.6, "10 nm": 14.4, "20 nm": 12.7}, "line": {"5 nm": 30.9, "10 nm": 20.8, "20 nm": 15.7}}, "(001), with the current at right angles to [110]": {"film": {"5 nm": 18.0, "10 nm": 14.6, "20 nm": 12.6}, "line": {"5 nm": 30.7, "10 nm": 20.7, "20 nm": 15.5}}, "(100), with the current along [011]": {"film": {"5 nm": 25.4, "10 nm": 18.5, "20 nm": 14.8}, "line": {"5 nm": 43.4, "10 nm": 27.2, "20 nm": 19.0}}, "(100), with the current at right angles to [011]": {"film": {"5 nm": 25.3, "10 nm": 18.4, "20 nm": 14.7}, "line": {"5 nm": 43.3, "10 nm": 27.2, "20 nm": 19.0}}, "(010), with the current along [100]": {"film": {"5 nm": 19.1, "10 nm": 14.9, "20 nm": 12.6}, "line": {"5 nm": 29.0, "10 nm": 19.9, "20 nm": 15.0}}, "(010), with the current at right angles to [100]": {"film": {"5 nm": 18.8, "10 nm": 15.5, "20 nm": 13.6}, "line": {"5 nm": 35.7, "10 nm": 23.5, "20 nm": 17.3}}, "(110), with the current along [1-10]": {"film": {"5 nm": 22.8, "10 nm": 17.0, "20 nm": 13.9}, "line": {"5 nm": 30.9, "10 nm": 20.8, "20 nm": 15.7}}, "(110), with the current at right angles to [1-10]": {"film": {"5 nm": 25.5, "10 nm": 18.7, "20 nm": 15.1}, "line": {"5 nm": 36.0, "10 nm": 23.7, "20 nm": 17.5}}, "(101), with the current along [10-1]": {"film": {"5 nm": 23.9, "10 nm": 17.9, "20 nm": 14.6}, "line": {"5 nm": 32.1, "10 nm": 22.0, "20 nm": 16.6}}, "(101), with the current at right angles to [10-1]": {"film": {"5 nm": 22.5, "10 nm": 16.8, "20 nm": 13.8}, "line": {"5 nm": 30.6, "10 nm": 20.7, "20 nm": 15.7}}, "(011), with the current along [100]": {"film": {"5 nm": 20.5, "10 nm": 15.6, "20 nm": 12.9}, "line": {"5 nm": 29.3, "10 nm": 20.1, "20 nm": 15.2}}, "(011), with the current at right angles to [100]": {"film": {"5 nm": 28.5, "10 nm": 20.4, "20 nm": 15.8}, "line": {"5 nm": 43.4, "10 nm": 27.3, "20 nm": 19.1}}, "(111), with the current along [1-10]": {"film": {"5 nm": 22.3, "10 nm": 16.7, "20 nm": 13.7}, "line": {"5 nm": 31.1, "10 nm": 21.0, "20 nm": 15.8}}, "(111), with the current at right angles to [1-10]": {"film": {"5 nm": 24.1, "10 nm": 18.2, "20 nm": 14.8}, "line": {"5 nm": 36.0, "10 nm": 23.6, "20 nm": 17.4}}}, "mean_resistivity_of_a_10_nm_line": {"range_across_methods_as_percent_of_their_mean": 7.3, "over_copper's_in_the_same_functional": {"r²SCAN": 2.87, "PBEsol": 2.86, "RPBE": 2.84}}, "mean_resistivity_of_a_5_nm_line": {"range_across_methods_as_percent_of_their_mean": 5.6, "over_copper's_in_the_same_functional": {"r²SCAN": 2.46, "PBEsol": 2.46, "RPBE": 2.42}}, "run_times": ["r²SCAN relaxation of the crystal, with a search for lower electronic states, in the DFT code (6 atoms): 120 s on 16 vCPUs (AMD EPYC).", "PBEsol relaxation of the crystal, with a search for lower electronic states, in the DFT code (6 atoms): 47 s on 32 vCPUs (AMD EPYC).", "RPBE relaxation of the crystal, with a search for lower electronic states, in the DFT code (6 atoms): 45 s on 32 vCPUs (AMD EPYC).", "r²SCAN phonons and phonon-limited resistivity, in the DFT code (6 atoms): 1,559 s on 32 vCPUs (AMD EPYC).", "PBEsol phonons and phonon-limited resistivity, in the DFT code (6 atoms): 724 s on 32 vCPUs (AMD EPYC).", "RPBE phonons and phonon-limited resistivity, in the DFT code (6 atoms): 777 s on 32 vCPUs (AMD EPYC)."]}